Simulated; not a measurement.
{"formula": "(H3O)FeMo2O8·2H2O", "space_group": "P1", "property": "relaxed structure and formation energy", "method": {"name": "r²SCAN+U+rVV10 (U = 2.5 eV on Fe and 2.7 eV on Mo)", "program": "dft", "known_error": "On molecular and organic crystals with hydrogen in our tests, none with a Hubbard U, it put 14 formation energies 0.1 eV per atom below their measured enthalpies, and made volumes 5% too small, on average. Its competing phases and elements may have used any of our builds. Put on one zero, their energies agreed within 0.13 meV per atom in nine of ten, but about one magnetic run in fifty ended in another state."}, "notes": ["A learned potential took the relaxation's first steps, and DFT finished it. No distortion of lower symmetry was looked for, except any that an order of spins or orbitals brings, so the crystal may be unstable against one.", "The hull is built from a list of measured and predicted phases of these elements, in the same method. Most of those were relaxed by a learned potential and then loosely by DFT, which in a few left the potential's cell as it was.", "The energies of the metals with a U, and of O₂, F₂ and Cl₂, each have a shift that is fitted to measured formation enthalpies.", "The formation energy leaves out zero-point energy, which matters with so much hydrogen.", "A label such as Mo1 counts that element's sites, in the structure's order.", "The formation energy is relative to Fe's fitted energy, Mo's fitted energy, O₂'s fitted energy and H₂ molecules.", "Its gap is called direct or indirect in the zone of the magnetic cell, which is twice as large as the crystal's primitive cell and folds its bands.", "In our tests on oxides, the gap in r²SCAN with a U missed measured ones by 0.5 eV on average, and was about as often too wide as too narrow.", "r²SCAN+U+rVV10 can choose the wrong magnetic order, or give one to a crystal that really has none."], "values": {"formation_energy_eV_per_atom": -1.435, "energy_above_hull_meV_per_atom": 36, "band_gap_eV": 2.9, "gap_is_direct": true, "least_direct_gap_eV": 2.9, "density_g_per_cm3": 3.3, "volume_Å3_per_atom": 10.32, "magnetic_order": "antiferromagnetic", "kind_of_order_is_decided_in_this_method": true, "net_moment_μB_per_formula_unit": 0.0, "dimensions_of_bonding": 1, "is_polar": true, "nearest_neighbours_Å": {"O–H": 0.97, "Mo–O": 1.71, "Fe–O": 1.97}, "neighbours": {"Fe": "6 O at 1.97 to 2.13 Å [FeO₆ octahedron, angles 85 to 94°]", "Mo1 and Mo2": "4 O at 1.71 to 1.83 Å [MoO₄ tetrahedron, angles 107 to 114°]", "O1 and O11": "2 H at 0.97 to 1.00 Å (107 to 109° apart) and 1 Fe at 2.03 to 2.13 Å", "O2, O4 and O10": "1 Mo at 1.78 to 1.80 Å and 1 Fe at 1.97 to 1.99 Å (Mo–O–Fe 134 to 141°)", "O3 and O7": "1 H at 1.47 to 1.60 Å (bonded to another atom) and 1 Mo at 1.74 Å", "O5": "1 Mo at 1.71 Å", "O6": "3 H (1 at 1.00, 1 at 1.01 and 1 at 1.03 Å)", "O8": "1 H at 1.59 Å (bonded to another atom), 1 Mo at 1.83 Å and 1 Fe at 1.99 Å (Mo–O–Fe 136°)", "O9": "2 H at 1.72 and 1.74 Å (bonded to other atoms) and 1 Mo at 1.77 Å", "H1": "1 O at 0.97 Å, facing 1 O at 2.04 Å (O–H···O 166°)", "H2, H5, H6 and H7": "1 O at 0.99 to 1.01 Å, facing 1 O at 1.59 to 1.74 Å (O–H···O 168 to 175°)", "H3": "1 O at 0.97 Å, facing 1 O at 2.42 Å (O–H···O 112°)", "H4": "1 O at 1.03 Å, facing 1 O at 1.47 Å (O–H···O 176°)"}, "shortest_distances_of_other_pairs_Å": {"Fe–Mo": 3.47}, "lowest_mixture_of_other_formulas": [{"formula": "MoO3·2H2O", "space_group": "P2_1/c", "share_of_atoms": 0.714, "formation_energy_eV_per_atom": -1.411, "structure_is_from": "the Materials Project"}, {"formula": "FeO(OH)", "space_group": "Pnma", "share_of_atoms": 0.191, "formation_energy_eV_per_atom": -1.494, "structure_is_from": "the Materials Project"}, {"formula": "MoO3", "space_group": "P2_1/c", "share_of_atoms": 0.095, "formation_energy_eV_per_atom": -1.882, "structure_is_from": "the Materials Project"}], "energy_above_that_mixture_meV_per_atom": 36}, "structure": {"cell": {"a": 5.695, "b": 5.866, "c": 7.895, "alpha": 96.28, "beta": 110.99, "gamma": 113.07}, "sites": [["Fe", "1a", 0.0159, 0.0141, -0.0005], ["Mo", "1a", 0.346, 0.9661, 0.7132], ["Mo", "1a", 0.704, 0.1073, 0.2995], ["O", "1a", 0.1116, 0.3604, 0.9172], ["O", "1a", 0.0926, 0.85, 0.8089], ["O", "1a", 0.1766, 0.8555, 0.4667], ["O", "1a", 0.429, 0.1828, 0.1742], ["O", "1a", 0.5091, 0.2965, 0.7853], ["O", "1a", 0.5309, 0.5262, 0.5123], ["O", "1a", 0.5536, 0.7769, 0.2768], ["O", "1a", 0.6176, 0.8589, 0.8011], ["O", "1a", 0.8657, 0.2925, 0.539], ["O", "1a", 0.9395, 0.1792, 0.1899], ["O", "1a", 0.941, 0.7022, 0.1003], ["H", "1a", -0.0259, 0.5679, 0.0446], ["H", "1a", 0.0359, 0.746, 0.2411], ["H", "1a", 0.3165, 0.4618, 0.9678], ["H", "1a", 0.5412, 0.6238, 0.4119], ["H", "1a", 0.5763, 0.647, 0.6342], ["H", "1a", 0.6684, 0.4549, 0.5399], ["H", "1a", 1.0316, 0.3408, 0.7793]], "relaxed_in": "r²SCAN+U+rVV10 (U = 2.5 eV on Fe and 2.7 eV on Mo)", "before_relaxation": {"source": "a calculated one from the Alexandria database", "space_group": "P1", "cell": {"a": 5.851, "b": 6.174, "c": 7.931, "alpha": 98.4, "beta": 110.75, "gamma": 105.85}, "sites": [["Fe", "1a", 0, 0, 0], ["Mo", "1a", 0.3403, 0.9657, 0.7182], ["Mo", "1a", 0.672, 0.0829, 0.299], ["O", "1a", 0.0639, 0.3205, 0.9085], ["O", "1a", 0.0984, 0.8504, 0.8089], ["O", "1a", 0.192, 0.8648, 0.4721], ["O", "1a", 0.3851, 0.1438, 0.1676], ["O", "1a", 0.4421, 0.2704, 0.7881], ["O", "1a", 0.5448, 0.5462, 0.5236], ["O", "1a", 0.5794, 0.785, 0.2957], ["O", "1a", 0.63, 0.8719, 0.8057], ["O", "1a", 0.806, 0.2658, 0.5347], ["O", "1a", 0.8988, 0.1434, 0.1886], ["O", "1a", 0.9685, 0.708, 0.1001], ["H", "1a", 0.0136, 0.5795, 0.0466], ["H", "1a", 0.0513, 0.7468, 0.2404], ["H", "1a", 0.2421, 0.3607, 0.9121], ["H", "1a", 0.5616, 0.6383, 0.4264], ["H", "1a", 0.5949, 0.6651, 0.6474], ["H", "1a", 0.6587, 0.4444, 0.5399], ["H", "1a", 0.9529, 0.2954, 0.7723]]}}, "notes_on_the_results": {"notes": ["Through its 6 O, Fe shares corners with 4 Mo. Through its 4 O, each Mo shares corners with 2 Fe.", "The strongest bonds, judged by their lengths, form chains and separate H₃O groups, and the shortest contact between those is O–H at 1.47 Å. Between atoms other than H it is O–O at 2.50 Å.", "The MoO₃ in the mixture lies 24 meV per atom below a measured form, which is in space group Pnma (COD 9014987).", "No other structure of this formula was found to lie lower.", "Occupations of the d shells' natural orbitals, out of 1 for each spin, with U = 2.5 eV on Fe and 2.7 eV on Mo: Fe, majority 1.00, 0.99 × 3, 0.98 and minority 0.25, 0.22, 0.10, 0.08, 0.07; Mo1, 0.42, 0.41, 0.40, 0.39, 0.38 in both spins; Mo2, 0.41, 0.40 × 2, 0.39, 0.38 in both spins."]}, "run_times": {"relaxation_and_ground_state": ["The learned potential PET-OMat, first guess at the structure, which DFT may not use (21 atoms): 10 s on 4 vCPUs (Intel Xeon).", "r²SCAN+U+rVV10 single point, 18 runs (spin-polarised): from 7 s (21 atoms, 32 k-points, light settings) to 53 s (42 atoms, 48 k-points, light settings) on 16 vCPUs (Intel Xeon), summing to 6.3 min.", "r²SCAN+U+rVV10 single point (21 atoms, 36 k-points, light settings): 17 s on 4 vCPUs (Intel Xeon).", "r²SCAN+U+rVV10 relaxation, 7 runs (spin-polarised): from 17 s (21 atoms, 48 k-points, 2 steps) to 1.8 min (42 atoms, 96 k-points, 2 steps) on 16 vCPUs (Intel Xeon), summing to 7.2 min.", "r²SCAN+U+rVV10 search for the lowest filling of the orbitals (21 atoms, 18 k-points, spin-polarised, light settings): 46 s on 4 vCPUs (Intel Xeon).", "r²SCAN+U+rVV10 single point with band energies, 2 runs (42 atoms, 96 k-points, spin-polarised): 96 s (bands at 30 k-points) and 3.4 min (bands at 105 k-points) on 16 vCPUs (Intel Xeon).", "Together these used 5.0 vCPU-hours."]}}